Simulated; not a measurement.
{"formula": "RbK2CeCl6", "space_group": "P2_1/c", "property": "refractive index and optical absorption", "method": {"name": "r²SCAN+U by independent particles, moved to HSE06's gap, without excitons, local fields, phonons or spin–orbit coupling", "program": "dft", "known_error": "We have no test on magnets, and in our tests on 54 other crystals with direct gaps over 1.2 eV, it missed the refractive index measured below the gap by 3% on average."}, "notes": ["Spin–orbit coupling, which is left out, splits a partly filled f shell, and may change the gap and this spectrum markedly.", "The onsets share the error of HSE06's gap. We have no test on such magnets, and in our tests on 44 magnetic insulators of 3d metals HSE06 missed the measured gap by 0.7 eV on average.", "Coordinates of k are in the reciprocal axes of the conventional cell.", "The remaining notes are on the crystal's structure and ground state.", "In our tests on UO₂, CeO₂ and CeF₃, the gap in r²SCAN+U was about 1 to 3 eV too narrow (against the measured gaps in Chen and Kaltsoyannis, J. Phys. Chem. C 126, 11426, 2022; Lukens et al., Chemical Science, 2023; and Itoh et al., Journal of Luminescence, 2009).", "r²SCAN+U can choose the wrong magnetic order, or give one to a crystal that really has none."], "caution": "Some of these results are doubtful; see the notes after them.", "values": {"refractive_index_at_long_wavelengths": 1.53, "electronic_permittivity": 2.33, "refractive_index_at_589_nm": 1.54, "birefringence_at_long_wavelengths": 0.007, "birefringence_at_589_nm": 0.007, "abbe_number": 63, "onset_of_direct_absorption_at_1_per_μm_eV": 6.38, "onset_above_band_gap_eV": 1.52, "onset_of_direct_absorption_at_10_per_μm_eV": 7.98, "direct_absorption_at_589_nm_per_μm": 0, "efficiency_of_an_ideal_solar_cell_0.5_μm_thick_by_direct_absorption_percent": 0.0}, "structure": {"cell": {"a": 7.584, "b": 8.233, "c": 12.934, "beta": 122.66}, "sites": [["Rb", "2a", 0, 0, 0], ["K", "4e", 0.2051, 0.0682, 0.7289], ["Ce", "2d", 0.5, 0, 0.5], ["Cl", "4e", 0.151, 0.1671, 0.4542], ["Cl", "4e", 0.2412, 0.7278, 0.4021], ["Cl", "4e", 0.415, 0.0883, 0.2707]], "relaxed_in": "r²SCAN+U (U = 1 eV on Ce)", "starting_structure": "a calculated one from the Alexandria database"}, "ground_state": {"method": "r²SCAN+U", "program": "dft", "energy_above_hull_meV_per_atom": 34, "magnetic_order": "ferromagnetic", "kind_of_order_is_decided_in_this_method": false}, "notes_on_the_results": {"notes": ["Every transition is moved up by 2.69 eV, which makes the least direct gap 4.87 eV, as in HSE06. That is also its band gap.", "The transition across r²SCAN+U's least direct gap, at the zone-boundary point k = (0, 0.5, 0.5), is forbidden or nearly so: its Kane energy 2|p|²/m is under 0.01 eV. No transition at that point up to 3.0 eV higher has a mean Kane energy of 1 eV.", "Direct absorption that is under 1 per μm, but can still matter in a thick piece, begins at the least direct gap of 4.87 eV.", "The polarisations' onsets lie close together: their spread, from where one reaches 1 per μm to where all do, is 0.03 eV.", "Up to 12 eV, the mean ε₂, smoothed by 0.1 eV, has 5 peaks, of which the lowest in energy and the most prominent are 0.21 at 6.5 eV, 0.57 at 8.1 eV, 3.7 at 9.3 eV and 3.4 at 11.6 eV.", "The shift exceeds the gap that it corrects, so the strength of the absorption near the edge is uncertain. Where that absorption is strong, the index is uncertain too, even at long wavelengths. In a magnet one shift for all transitions is crude, and those within an ion's own shell, which colour many such crystals, are missing. r²SCAN+U misplaces the f levels of Ce, so the transitions from or to them are unreliable.", "The remaining notes are on the crystal's structure and ground state.", "The magnetic order is undecided, since the lowest states are too close to rank with confidence. The spins lie 7.6 Å or more apart and hardly couple, so they would be paramagnetic at all but the lowest temperatures."]}, "run_times": {"this_property": ["HSE06 single point with band energies (20 atoms, 12 k-points, bands at 7 k-points, spin-polarised): 9.4 min on 32 vCPUs (Intel Xeon).", "r²SCAN+U single point with independent-particle optics, 2 runs (20 atoms, 64 k-points, spin-polarised): 2.1 min (1 k-point for the optics, 64 empty bands) and 58 min (140 empty bands, k·p interpolation between the k-points) on 16 vCPUs (Intel Xeon).", "Together these used 21 vCPU-hours."]}}